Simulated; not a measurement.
{"formula": "Fe2TiSi", "space_group": "Fm-3m", "property": "point defect", "of": {"defect": "Al on Si's site"}, "method": {"name": "HSE06 supercell at one k-point, with the atoms held where r²SCAN left them after a search in PBEsol, and corrected for its size", "program": "VASP 6.6.1, with our DFT code for the band gap and the permittivities, and pydefect 0.10.1 for the correction", "known_error": "Only two deep acceptors' levels were checked, which were 0.06 and 0.13 eV deeper than measured."}, "notes": ["Charges from +1 to −1 were calculated, in a supercell of 64 atoms whose images lie 9.8 Å apart. There, at one mean-value k-point, away from Γ, VASP relaxed seven defect structures with PBEsol, and then, with r²SCAN, the best at each charge that the defect held. A relaxation stops, often at its first step in the second functional, once it is predicted to gain under 4 meV more in the first or 8 meV in the second, and that gain is counted. One that runs out of steps may have up to 50 meV left. The size correction (after Kumagai and Oba) uses a static permittivity of 49.", "This method can miss carriers that trap themselves on low-spin Co in its oxides, so it may miss one on Fe here, and a shallow level may in truth be deep.", "Only the nearest neighbours are listed, so longer bonds may be left out.", "HSE06 may make the gap of a non-magnetic compound of Fe far too wide, as it does pyrite's by over 1 eV, so levels may lie nearer one edge or both than is given.", "The remaining notes are on the crystal's structure and ground state.", "In an intermetallic compound, boride, carbide or silicide of a transition metal, the gap in r²SCAN can be too wide as well as too narrow."], "caution": "Some of these results are doubtful; see the notes after them.", "structure": {"cell": {"a": 5.644}, "sites": [["Fe", "8c", 0.25, 0.25, 0.25], ["Ti", "4a", 0, 0, 0], ["Si", "4b", 0.5, 0.5, 0.5]], "relaxed_in": "r²SCAN", "starting_structure": "a calculated one from the Materials Cloud three-dimensional crystals database, as copied in the data set Massive Atomic Diversity"}, "values": {"host_band_gap_eV": 1.93, "stable_charges": null, "transition_levels": [{"charges": "0/-1", "above_valence_band_eV": null, "below_conduction_band_eV": null}]}, "ground_state": {"method": "r²SCAN", "program": "our DFT code", "energy_above_hull_meV_per_atom": 0, "magnetic_order": "none"}, "notes_on_the_results": {"notes": ["VASP then ran HSE06 on two of the defect's structures and on the perfect cell, with the atoms held. Those are the states that were stable in r²SCAN or might become so, and the hybrid hasn't tested any other charge. The valence-band top is the perfect cell's highest level, moved by r²SCAN's step from its k-point to the true top, and the gap of 1.9 eV is HSE06's by our DFT code.", "In a hybrid, at least one of this crystal's defects came out stable throughout the gap with its spin spread over many atoms. So the host's own atoms probably take moments in any cell that has spin, which then lies far too low beside those that were run without it. No charge or level here is settled.", "As the Fermi level rises through the gap, the defect's charge seems to go from 0 to −1. (0/−1) came out shallow: no deeper state of its hole was found, and a hydrogen-like model with a calculated band mass of 0.6 free-electron masses binds it by under 0.01 eV. No positive state was found to be stable in the gap.", "Counting from the valence-band top, the study from r²SCAN's energies, in the same gap, has (0/−1) shallow, under 0.01 eV from the valence-band top by a hydrogen-like model.", "At a charge of −1, it has 8 Fe at 2.47 Å and 6 Ti at 2.82 Å, where Si had 8 Fe at 2.44 Å and 6 Ti at 2.82 Å.", "In HSE06 some of the charge is in a band at a charge of 0, so that state is left out.", "These further numbers aren't settled. A state at a charge of 0 isn't counted, since some of the charge is in a band. If it is counted, then by HSE06's own states, at 0 and −1, (0/−1) lies 0.11 eV inside the valence band. The energy of so spread a hole depends on the cell. At its one k-point, the perfect crystal's highest filled level lies 0.36 eV below the valence-band top, and the hole gains up to 0.18 eV by exchange with itself."]}, "run_times": {"this_property": ["Our DFT code, r²SCAN single point (4 atoms, 6×6×6 k-mesh): 4 s on 4 vCPUs (AMD EPYC).", "Our DFT code, HSE06 single point with band energies (4 atoms, 7×7×7 k-mesh, bands at 1 k-point): 14 s on 16 vCPUs (AMD EPYC).", "Our DFT code, r²SCAN single point with band energies (4 atoms, 432 k-points, bands at 4 k-points): 4 s on 4 vCPUs (AMD EPYC).", "Our DFT code, r²SCAN DFPT Γ-point phonons, permittivity and Born charges with their ground state (4 atoms, 8×8×8 k-mesh, further k-points of its own for the field's response): 17 s on 4 vCPUs (AMD EPYC).", "pydefect, finite-size charge corrections, 7 runs: 2 s each on 4 vCPUs (AMD EPYC), summing to 14 s.", "Its runs, timed or not, include those on the perfect crystal, and the semilocal search for the defect's structures."]}}